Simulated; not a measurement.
{"formula": "Bi2Te3", "space_group": "R-3m", "property": "point defect", "of": {"defect": "interstitial Bi"}, "method": {"name": "HSE06 supercell at one k-point, with the atoms relaxed from where r²SCAN+rVV10 left them after a search in PBEsol, and corrected for its size, with r²SCAN+rVV10's changes of energy in a larger supercell of 95 atoms", "program": "VASP 6.6.1, with our DFT code for the band gap and the permittivities, and pydefect 0.10.1 for the correction", "known_error": "This sort of defect wasn't checked systematically, but donors' levels deeper than 0.1 eV were 0.3 eV from measured ones on average, and anion vacancies' 0.5 eV; those tests had no larger supercell and no relaxation in the hybrid."}, "notes": ["Charges from +3 to +1 were calculated, in a supercell of 50 atoms whose images lie 11.6 Å apart. There, at one mean-value k-point, away from Γ, VASP relaxed 18 defect structures with PBEsol, and then, with r²SCAN+rVV10, the best at each charge that the defect held. A relaxation stops, often at its first step in the second functional, once it is predicted to gain under 4 meV more in the first or 8 meV in the second, and that gain is counted. One that runs out of steps may have up to 50 meV left. The size correction (after Kumagai and Oba) uses a static permittivity of 23 to 101 by axis.", "Only its likeliest places were calculated, so a lower one may have been missed. Only the nearest neighbours are listed, so longer bonds may be left out.", "The remaining notes are on the crystal's structure and ground state.", "The ground state's two gaps alone don't show whether spin–orbit coupling has inverted the bands.", "Without spin–orbit coupling, the gap in r²SCAN+rVV10 of a compound of Pb, Bi or Po can be far wider than the real one, as it is in PbTe and Bi₂Te₃.", "With spin–orbit coupling a gap in r²SCAN+rVV10 is usually too narrow, unless the bands are inverted, so it needn't be nearer the real one than the gap without."], "caution": "Some of these results are doubtful; see the notes after them.", "values": {"host_band_gap_eV": 0.87, "stable_charges": null, "transition_levels": [{"charges": "+3/+1", "above_valence_band_eV": 0.77, "below_conduction_band_eV": 0.1}, {"charges": "+1/0", "above_valence_band_eV": null, "below_conduction_band_eV": null}]}, "structure": {"cell": {"a": 4.393, "c": 31.468}, "sites": [["Bi", "6c", 0, 0, 0.3982], ["Te", "3a", 0, 0, 0], ["Te", "6c", 0, 0, 0.2141]], "relaxed_in": "r²SCAN+rVV10", "starting_structure": "a measured one from the Crystallography Open Database"}, "ground_state": {"method": "r²SCAN+rVV10", "program": "our DFT code", "energy_above_hull_meV_per_atom": 0, "magnetic_order": "none"}, "notes_on_the_results": {"notes": ["VASP then relaxed the perfect cell and two of the defect's structures in HSE06, on the same lattice but without dispersion forces. The perfect cell's atoms moved by up to 0.04 Å, which gained 0.05 eV, and the defect's structures were given the same moves beforehand. The valence-band top is the perfect cell's highest level, moved by r²SCAN's step from its k-point to the true top. The gap of 0.87 eV is HSE06's by our DFT code on r²SCAN's structure, plus the 0.01 eV by which relaxing widened it at the cell's k-point. These values leave out spin–orbit coupling, which narrows the ground state's gap by 0.63 eV.", "The study in r²SCAN has these doubts. No charge more negative than +1 was calculated. The defect may rearrange again to take more carriers, so which of those are stable isn't known. The hybrid started only from its structures, so a level beside a charge of 0 isn't settled here either.", "With r²SCAN+rVV10, VASP also relaxed the states that are stable or nearly so in a larger supercell, of 95 atoms whose images lie 15.2 Å apart, and corrected them likewise. That changed their energies by +0.26 eV at +3 and +0.03 eV at +1. HSE06 wasn't run in that cell, and its energies at those charges are given the same changes.", "As the Fermi level rises through the gap, the defect's charge seems to go from +3 to +1, then 0. (+3/+1) lies 0.77 eV above the valence-band top and 0.10 eV below the conduction-band bottom. It takes more than one electron at once, but there the charge +2 lies 0.09 eV higher by a hydrogen-like estimate, so near that a negative U isn't shown. (+1/0) is shallow: no supercell had that charge, and a hydrogen-like model with a calculated band mass of 0.18 free-electron masses binds it by under 0.01 eV. No negative state was found to be stable in the gap.", "Counting from the valence-band top, the study from r²SCAN+rVV10's energies, in HSE06's gap of 0.86 eV on r²SCAN's structure, has (+3/+1) at 0.74 eV; (+1/0) shallow, under 0.01 eV from the conduction-band bottom by a hydrogen-like model. Not all of that study's levels are settled.", "At a charge of +3, it has 6 Te at 3.06 Å and 2 Bi at 3.58 Å. At a charge of +1, it has 5 Te at 2.93 to 3.25 Å and 1 Bi at 3.01 Å, and one Te atom has moved 0.9 Å away from it.", "The defect's own relaxation in HSE06 gained 0.02 eV at +3 and 0.02 eV at +1.", "No run was made at a charge of 0, so a deeper state there isn't ruled out. No run was made at a negative charge, since the search stops where PBEsol shows no level of the defect's own for more electrons, so such a state isn't ruled out.", "The remaining notes are on the crystal's structure and ground state.", "Learned potentials relaxed some other structures of this formula and put them higher, and DFT didn't calculate them, so one may still be lower."]}, "run_times": {"this_property": ["Our DFT code, r²SCAN single point, 2 runs (5 atoms): 4 s (64 k-points) and 5 s (338 k-points) on 4 vCPUs (AMD EPYC).", "Our DFT code, r²SCAN single point with band energies, 3 runs (5 atoms): from 5 s (144 k-points, bands at 23 k-points) to 10 s (144 k-points, bands at 94 k-points) on 4 vCPUs (AMD EPYC), summing to 21 s.", "Our DFT code, HSE06 single point with band energies (5 atoms, 100 k-points, bands at 6 k-points): 66 s on 16 vCPUs (AMD EPYC).", "Our DFT code, r²SCAN DFPT Γ-point phonons, permittivity and Born charges with their ground state (5 atoms, 338 k-points, 3,136-point k-mesh for the density and further k-points of its own for the field's response): 84 s on 16 vCPUs (AMD EPYC).", "pydefect, finite-size charge corrections, 24 runs: 2 to 3 s each on 4 vCPUs, summing to 56 s.", "Its runs, timed or not, include those on the perfect crystal, and the semilocal search for the defect's structures."]}}